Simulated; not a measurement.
{"formula": "VW", "space_group": "Pm-3m", "property": "relaxed structure and formation energy", "method": {"name": "r²SCAN", "program": "dft", "known_error": "On alloys and other crystals with few anions or none in our tests, it missed measured formation enthalpies by 0.05 eV per atom and volumes by 1.5% on average. Its competing phases and elements may have used one too. Put on one zero, their energies agreed within 0.13 meV per atom in nine of ten, but about one magnetic run in fifty ended in another state."}, "notes": ["A learned potential took the relaxation's first steps, and DFT finished it. No distortion of lower symmetry was looked for, except any that an order of spins or orbitals brings, so the crystal may be unstable against one.", "The values with spin–orbit coupling rest on a further run, with no atom moved. All the others leave it out.", "The hull is built from a list of measured and predicted phases of these elements, in the same method. Most of those were relaxed by a learned potential and then loosely by DFT, which in a few left the potential's cell as it was.", "In our tests the cohesive energies of 22 transition metals missed by 0.4 eV per atom on average, and a compound carries its elements' errors in proportion.", "The states at the Fermi level are averaged over about 0.1 eV.", "The formation energy is relative to bcc V and bcc W."], "values": {"formation_energy_eV_per_atom": -0.08, "energy_above_hull_meV_per_atom": 3, "cohesive_energy_eV_per_atom": 6.4, "band_gap_eV": 0.0, "states_at_fermi_level_per_eV_per_atom": 0.86, "unenhanced_sommerfeld_coefficient_mJ_per_K2_per_mol_of_atoms": 2.02, "density_g_per_cm3": 13.53, "volume_Å3_per_atom": 14.41, "magnetic_order": "none", "formation_energy_with_spin_orbit_eV_per_atom": -0.071, "band_gap_with_spin_orbit_eV": 0.0, "states_at_fermi_level_with_spin_orbit_per_eV_per_atom": 0.85, "dimensions_of_bonding": 3, "is_polar": false, "nearest_neighbours_Å": {"V–W": 2.66}, "neighbours": {"V": "8 W at 2.66 Å and 6 V at 3.07 Å", "W": "8 V at 2.66 Å and 6 W at 3.07 Å"}, "lowest_mixture_of_other_formulas": [{"formula": "V4W5", "space_group": "C2/m", "share_of_atoms": 0.75, "formation_energy_eV_per_atom": -0.09, "structure_is_from": "OQMD"}, {"formula": "V2W", "space_group": "P-3m1", "share_of_atoms": 0.25, "formation_energy_eV_per_atom": -0.06, "structure_is_from": "Alexandria"}], "energy_above_that_mixture_meV_per_atom": 3}, "structure": {"cell": {"a": 3.066}, "sites": [["V", "1a", 0, 0, 0], ["W", "1b", 0.5, 0.5, 0.5]], "relaxed_in": "r²SCAN", "before_relaxation": {"source": "a calculated one from the Open Quantum Materials Database", "space_group": "Pm-3m", "cell": {"a": 3.079}, "sites": [["V", "1a", 0, 0, 0], ["W", "1b", 0.5, 0.5, 0.5]]}}, "notes_on_the_results": {"notes": ["Another structure of this formula, one from OQMD in space group Imma, lies 3 meV per atom below the crystal, which counts as a tie, and has nearly the same volume.", "No lower state came from starting with parallel or opposed spins."]}, "run_times": {"relaxation_and_ground_state": ["The learned potential PET-OMat, first guess at the structure, which DFT may not use (2 atoms): 9 s on 4 vCPUs (AMD EPYC).", "r²SCAN single point, 8 runs: from 4 s (2 atoms, 2,048 k-points, light settings) to 11 s (4 atoms, 1,024 k-points, spin-polarised, light settings) on 4 vCPUs (AMD EPYC), summing to 57 s.", "r²SCAN relaxation, 2 runs (2 atoms, 4 steps): 8 s (3,456 k-points) and 12 s (6,750 k-points) on 4 vCPUs (AMD EPYC).", "r²SCAN single point with band energies (2 atoms, 1,458 k-points, bands at 248 k-points): 5 s on 4 vCPUs (AMD EPYC).", "r²SCAN single point with density of states (2 atoms, 4,394 k-points): 6 s on 4 vCPUs (AMD EPYC).", "r²SCAN+SOC single point with density of states (2 atoms, 4,394 k-points): 10 s on 4 vCPUs (AMD EPYC).", "Together these used 7.1 vCPU-minutes."]}}